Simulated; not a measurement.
{"formula": "La2PtAg", "space_group": "P4/mmm", "property": "optical response and colour of a metal", "method": {"name": "r²SCAN", "program": "dft", "known_error": "In our tests on 21 metals, its reflectance near 633 nm missed the measured one by 4 percentage points in the median, but by 19 to 28 in copper, TiN and AuAl₂, and in an earlier test by 38 in VN."}, "notes": ["The spectrum is that of independent particles, without local fields or spin–orbit coupling. The free electrons' damping isn't calculated, but taken as 0.1 eV. The transitions between bands are smeared by 0.1 eV, and their lifetimes, which would smooth peaks and dips, are left out.", "A reflectance is a flat surface's at normal incidence, and the colour is that of its mirror reflection in daylight. They and ε are means over polarisations. The film is free-standing and has that mean ε, and the sunlight is AM1.5G. The sphere is far smaller than the wavelength, and a value for a range is a mean over photon energy. The dip is the lowest clear local minimum from 390 to 750 nm, and its place is only rough.", "r²SCAN puts the filled d bands of Ag too high, so any transitions from them begin too low, in a true metal by some tenths of an eV. r²SCAN misplaces the f levels of La, so the transitions from or to them are unreliable.", "The lowest plasmon is taken as the first energy at which ε₁ rises through zero with an ε₂ under 2, or under 5 if that zero is sharp. The strongest peak of energy loss can lie far higher. Over 8 eV ε₁ often grazes zero, so the plasmon can be many eV wide, and another zero could have counted. Its energy hasn't been tested against measurement."], "structure": {"cell": {"a": 3.722, "c": 7.52}, "sites": [["La", "2g", 0, 0, 0.2309], ["Pt", "1c", 0.5, 0.5, 0], ["Ag", "1d", 0.5, 0.5, 0.5]], "relaxed_in": "r²SCAN", "starting_structure": "a calculated one from the Alexandria database"}, "values": {"unscreened_plasma_energy_of_free_electrons_eV": 5.15, "least_unscreened_plasma_energy_over_polarisations_eV": 4.89, "polarisation_of_plasmon_and_onset": "none, as they are those of the mean ε", "lowest_plasmon_eV": 10.75, "interband_onset_eV": null, "reflectance_percent": {"450 nm": 46, "550 nm": 55, "633 nm": 46, "650 nm": 45}, "permittivity_at_633_nm": {"ε1": 2.5, "ε2": 15}, "dip_in_reflectance": {"wavelength_nm": 720, "reflectance_percent": 41}, "interband_ε2": {"0.5 eV": 36, "0.75 eV": 21, "1 eV": 13, "1.25 eV": 11, "1.5 eV": 9.6, "2 eV": 15, "3 eV": 8.0, "5 eV": 9.8}, "colour_CIELAB": {"L*": 77, "a*": -7, "b*": 6, "C*": 9}, "sunlight_absorbed_by_an_opaque_piece_percent": 44, "daylight_through_a_10_nm_film_percent": 29, "width_of_hyperbolic_range_eV": 0.0, "absorption_of_a_small_sphere_in_water_um2_per_um3": {"400 to 700 nm": 22, "700 to 1350 nm": 10}, "mean_interband_ε2_from_800_to_2500_nm": 16}, "ground_state": {"method": "r²SCAN", "program": "dft", "energy_above_hull_meV_per_atom": 79, "magnetic_order": "none"}, "notes_on_the_results": {"notes": ["The free electrons' plasma energy is 5.15 eV (5.3 across c and 4.9 along c). The mean ε₁ first rises through zero at 1.63 eV, but with an ε₂ of 11 that is too damped to count as a plasmon. The lowest zero that is sharp, or has little loss, is the plasmon at 10.75 eV.", "Up to 8 eV, the mean ε₂ of the transitions between bands has local peaks of 18 at 2.2 eV and 11 at 5.4 eV. It is already over 1 at 0.3 eV, the lowest energy that is looked at, so no onset is given. A clear window, in which it stays under 1 just above the plasmon, is looked for only where the plasmon lies under 5 eV.", "At 633 nm, depending on the polarisation, it reflects 48% across c and 42% along c, a contrast of 6 points.", "Between 0.5 and 5 eV, a small sphere of it in water absorbs with its most prominent peak at 3.20 eV, where its cross-section for each volume is 40 μm² per μm³ and ε is −0.75 + 7.2i for the polarisation that absorbs most. By 5 eV that cross-section has risen further, to 49. The sphere's plasmon needs ε₁ near −3.5 and a small ε₂.", "From 4.87 eV to 5.29 eV, ε₁ is negative for one polarisation and positive for another, and that is the widest of several such stretches. But to count as hyperbolic it has to be larger in size than ε₂ in both, and no such range is 0.05 eV wide. Within that stretch it comes nearest at 5.16 eV, where ε is 0.93 + 9.7i across c and −0.77 + 8.2i along c.", "The remaining notes are on the crystal's structure and ground state.", "The crystal lies 79 meV per atom above another structure of this formula, one built by analogy with a form of La₂CoAg, in space group P2_1/m."]}, "run_times": {"this_property": ["r²SCAN single point with independent-particle optics (4 atoms, 512 k-points, 91 bands, k·p interpolation between the k-points): 72 s on 4 vCPUs (Intel Xeon)."]}}